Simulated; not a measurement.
{"formula": "Dy3CoGaSe7", "space_group": "P6_3", "property": "surface energy and band edges", "of": {"face": "(1 0 -1 0)", "termination": "half a plane of Co, with Se at 0.76 Å, Se at 0.92 Å, Se at 1.18 Å, Dy at 1.39 Å, Dy at 1.91 Å, Se at 2.09 Å, GaSe at 2.91 Å, Dy at 3.28 Å, Se at 3.79 Å, Se at 4.18 Å, Se at 4.53 Å, Se at 4.92 Å, Dy at 5.43 Å, GaSe at 5.80 Å, Se at 6.61 Å, Dy at 6.79 Å, Dy at 7.32 Å, Se at 7.53 Å, Se at 7.78 Å, Se at 7.95 Å and 2 Co at 8.69 Å beneath it as cut"}, "method": {"name": "r²SCAN on a slab, with HSE06 for the band edges that are marked so", "program": "our DFT code", "known_error": "Magnets with a gap are untested, and on ten faces of other crystals ionisation energies were on average 0.8 eV too low in r²SCAN and 0.4 eV off in HSE06, and up to 1.7 and 1.1 too low."}, "notes": ["The slab was started in the crystal's magnetic order, and no other was tried at the face.", "The band edges are the crystal's own, and leave out the face's states in the gap.", "The moments are sizes, for each element's outermost atoms, however deep those lie. Each is within a sphere whose radius is about 0.4 of its atom's shortest bond, so a change in that bond at the face changes the value by that alone.", "The cut leaves half of one plane on each side, and a face that ends in a whole plane can have very different values.", "The cut breaks 9.3 Co–Se (2.57 to 2.70 Å) and 9.3 Dy–Se (2.88 to 3.15 Å) bonds per nm², for the two new faces together.", "The slab's atoms weren't shaken in DFT, so any distortion that orders the orbitals at the face may have been missed. In our tests with a U on six faces whose ions have a choice of orbitals, shaking lowered two surface energies, by 12 and 23%.", "The band edges leave out the 4f levels of Dy, which may really lie in the gap and set the ionisation energy or the affinity.", "The slab is bare and stoichiometric. A learned potential (PET-OMat) chose its cut and starting positions, from which r²SCAN relaxed it, with its middle held. A reconstruction may have been missed.", "The remaining notes are on the crystal's structure and ground state.", "Dy is calculated as trivalent, with its 4f electrons held in the core, so their moment and levels are left out. Its PAW file is pslibrary's, regenerated with an added f projector that was set by agreement with VASP.", "r²SCAN can choose the wrong magnetic order, or give one to a crystal that really has none."], "caution": "Some of these results are doubtful; see the notes after them.", "structure": {"cell": {"a": 10.004, "c": 6.445}, "sites": [["Dy", "6c", 0.1577, 0.3764, 0], ["Co", "2a", 0, 0, 0.331], ["Ga", "2b", "1/3", "2/3", 0.4226], ["Se", "2b", "1/3", "2/3", 0.7919], ["Se", "6c", 0.085, 0.5651, 0.2653], ["Se", "6c", 0.1053, 0.2383, 0.5927]], "relaxed_in": "r²SCAN", "starting_structure": "a calculated one from the Materials Project", "slab": {"atoms": 96, "thickness_A": 34.7, "surface_cell": {"a": 6.44, "b": 10.0, "gamma": 90.0}}}, "values": {"surface_energy_J_per_m2": 0.51, "ionisation_energy_eV": 5.74, "electron_affinity_eV": 4.85, "ionisation_energy_hse06_eV": 6.03, "electron_affinity_hse06_eV": 3.73, "gap_at_face_eV": 0.66, "filled_surface_states_above_valence_top_eV": 0.23, "tensile_surface_stress_averaged_over_directions_N_per_m": -0.3, "outer_atoms_move_out_from_slab_middle_A": {"Co": -0.82}, "moment_within_spheres_of_topmost_atoms_μB": {"Co": 2.18}, "their_moment_within_spheres_in_the_crystal_μB": {"Co": 2.38}}, "ground_state": {"method": "r²SCAN", "program": "our DFT code", "energy_above_hull_meV_per_atom": 42, "magnetic_order_without_4f_moments": "antiferromagnetic"}, "notes_on_the_results": {"notes": ["In HSE06 the crystal and the slab may have their open shells in different states, so its band edges are less sure.", "The surface stress isn't converged with thickness: a thinner slab gives 0.0 N/m.", "Another cut of this face, which the learned potential puts about as low or lower, wasn't calculated to the end or failed a check.", "The remaining notes are on the crystal's structure and ground state.", "In its magnetic order, a distortion shifts atoms by up to 0.06 Å, which is averaged out in the structure that is given.", "Without a U, the gap in r²SCAN of a compound with moments on an open d shell can be several times too narrow."]}, "run_times": {"this_property": ["The learned potential PET-OMat, first guess at the structure, which DFT may not use (48 atoms): 8 s on 4 vCPUs (AMD EPYC).", "The learned potential PET-OMat, screening and relaxations of candidate slabs, 3 runs (at most 96 atoms): from 2.0 min (1 face) to 5.1 min (8 faces) on 16 vCPUs, summing to 9.5 min.", "Our DFT code, r²SCAN relaxation in a fixed cell, 6 runs (spin-polarised, cell with vacuum): from 6.7 min (48 atoms, 12 k-points, 7 steps) to 28 min (96 atoms, 6 k-points, 8 steps) on 16 vCPUs (Intel Xeon), summing to 91 min.", "Our DFT code, r²SCAN relaxation in a fixed cell, 2 runs (144 atoms, spin-polarised, cell with vacuum): 28 min (4 k-points, 7 steps) and 51 min (8 k-points, 6 steps) on 32 vCPUs (Intel Xeon).", "Our DFT code, r²SCAN single point, 16 runs (spin-polarised): from 92 s (48 atoms, 6 k-points, cell with vacuum) to 33 min (144 atoms, 6 k-points, cell with vacuum) on 16 vCPUs, summing to 2.7 h.", "Our DFT code, r²SCAN single point, 5 runs (144 atoms, spin-polarised, cell with vacuum): from 20 min (15 k-points) to 54 min (24 k-points) on 32 vCPUs (Intel Xeon), summing to 2.9 h.", "Our DFT code, r²SCAN single point with band energies, 4 runs (spin-polarised): from 31 s (48 atoms, 6 k-points, bands at 1 k-point) to 23 min (96 atoms, 15 k-points, bands at 17 k-points, cell with vacuum) on 16 vCPUs (Intel Xeon), summing to 41 min.", "Our DFT code, r²SCAN single point with band energies (144 atoms, 15 k-points, bands at 10 k-points, spin-polarised, cell with vacuum): 41 min on 32 vCPUs (AMD EPYC).", "Our DFT code, HSE06 single point with band energies, 2 runs (48 atoms, 4 k-points, bands at 3 k-points, spin-polarised): 83 min to 4.2 h each on 32 vCPUs (AMD EPYC).", "Our DFT code, PBEsol+U single point, 2 runs (48 atoms, 4 k-points, spin-polarised): 26 to 62 s each on 16 vCPUs (AMD EPYC).", "Our DFT code, PBEsol+U search for the lowest filling of the orbitals (48 atoms, 4 k-points, spin-polarised, light settings): 8.4 min on 16 vCPUs (AMD EPYC).", "Our DFT code, HSE06 single point, 2 runs (48 atoms, 6 k-points, spin-polarised, cell with vacuum): 5.0 to 6.7 h each on 32 vCPUs (Intel Xeon).", "Our DFT code, HSE06 single point, with its SCF unconverged (48 atoms, 6 k-points, spin-polarised, cell with vacuum): 17 min on 32 vCPUs (Intel Xeon).", "Together these used 804 vCPU-hours.", "These runs were for 6 cuts of its faces together."]}}